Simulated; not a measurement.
{"film": "amorphous Ta₂O₅", "guest": "Ru", "charge": "0", "method": "Plane-wave PAW DFT in our DFT code, at Γ, in fixed periodic cells with one added atom of the guest. Many starts were proposed by a learned potential, and r²SCAN found every structure here, with a cutoff of 330 eV, coarse grids and a held total spin. Energies are single points at those structures, with a free spin and the program's search for lower electronic states, in r²SCAN, r²SCAN+rVV10 and PBEsol at 570 eV, and in HSE06 and DD-PBE0 at 510 eV. (The cutoffs are smooth, and the program's warnings quote their upper ends, 10% higher.) Another method may prefer another site, spin or path than r²SCAN's. DD-PBE0 is PBE0 with 1/ε∞ of exact exchange, here 0.23. A full shell with a wide gap was tested for a magnetic state only in r²SCAN. There is no spin–orbit coupling, and no thermal or zero-point term. A cell's highest filled and lowest empty Kohn–Sham levels are given where they lie at the guest, shifted for its images, which can put them outside the gap.", "cells": "The film is modelled by 6 periodic cells, with no surface, which were chosen from 8 for a low energy and a wide gap. First the learned potential PET-MAD-S 1.6 quenched them from the melt at a median rate of about 70 K/ps, with springs to keep hot anions from pairing. r²SCAN, in an earlier build of our DFT code, then aged each by keeping whichever of over 100 local disturbances lowered it, and r²SCAN+rVV10 relaxed it to zero stress. This record uses 3 of them.", "check_against_measurements": "This film and charge haven't been checked. In the method's main check, which it missed, singly charged ions' barriers in SiO₂ and As₂Se₃ were about a quarter too low. Six looser comparisons were from 56% too low to 31% too high, and four disputed or doubtful measurements were missed by factors of 2 to 9.", "known_errors": "Cells' barriers scatter by a median 21% of their mean. A missed chain leaves a barrier too high, and a missed site too low. Searched twice as hard from another seed, 11 barriers under 2.8 eV moved by a mean of 7% (37% at worst). Higher ones are usually too high: 11 moved by a mean of 12% (39% at worst), mostly downwards. The RPA, at r²SCAN's structures, differed from 113 full shells' barriers by a mean of 4%, and VASP's r²SCAN from 14 barriers by 1%. In cells four times as large, 9 barriers at charge +1 moved by a mean of 1.4%, and 3 other saddles weren't found again. Real films have rarer and deeper traps, and other defects, than a few small cells do.", "film_alone": {"atoms_in_a_cell": {"O": 75, "Ta": 30}, "density_g_per_cm3": 7.82, "r²SCAN_permittivity_at_Γ_as_a_median_of_three_cells": {"static": 22.33, "optical": 4.35}, "gap_at_Γ_eV": {"r²SCAN": 3.74, "r²SCAN+rVV10": 3.73, "PBEsol": 3.27, "HSE06": 4.81, "DD-PBE0": 5.39}}, "definitions": "A cell's barrier is the highest top on the lowest chain of hops found that takes the guest from its lowest site to a site at least 10 Å away, and counts from the lowest site. The search, in r²SCAN, pulled the guest from the low sites in many directions, ran elastic bands between some of them, converged the saddles that mattered, and relaxed to both sides of each. The other methods were run only at the first site and r²SCAN's one or two highest tops, so they can miss their own highest. It's that atom's own barrier, with no field and no other defect. The charge is the whole cell's, and the barrier has no correction for its images. The film's strain energy is that of its atoms as they stand, with the guest taken away, over the untouched film. Its lasting change compares the last site with the first, each emptied and relaxed. Two of the film's atoms count as bonded up to 0.33 Å over their covalent radii's sum, unless both are Si, Ge, B or P and they share two or more N, O or C neighbours. A bond is listed as broken or made only if their distance also changes by over 0.5 Å, and a metal's contacts with metals, Si or Ge aren't listed.", "this_charge's_mean_energy_over_the_stablest_at_mid-gap_eV": {"r²SCAN": 1.52, "HSE06": 2.26}, "mean_barrier_eV": {"r²SCAN": 2.16, "r²SCAN+rVV10": 2.16, "PBEsol": 2.21, "HSE06": 2.23, "DD-PBE0": 2.21}, "methods_spread_percent_of_r²SCAN's": 3, "methods_agree_on_the_cells'_order": true, "rates": {"about": "log₁₀ of the rate a second of such a move, from each method's mean barrier, with an assumed prefactor of 10¹³ a second, no field, and the film and the charge unchanged. An error of 0.2 eV is 1.5 powers of ten at 400 °C.", "100 °C": {"r²SCAN": -16.2, "r²SCAN+rVV10": -16.2, "PBEsol": -16.8, "HSE06": -17.1, "DD-PBE0": -16.8, "r²SCAN's_slowest_and_fastest_cells": [-17.1, -15.6]}, "400 °C": {"r²SCAN": -3.2, "r²SCAN+rVV10": -3.2, "PBEsol": -3.5, "HSE06": -3.7, "DD-PBE0": -3.5, "r²SCAN's_slowest_and_fastest_cells": [-3.7, -2.8]}}, "by_cell": {"cell 1": {"search": "9 paths that a learned potential proposed, 248 pulls and 13 bands met 174 sites and 47 converged saddles, in 10,776 force calls, of which the last 3,782 gained little or nothing.", "barrier_eV": {"r²SCAN": 2.22, "r²SCAN+rVV10": 2.22, "PBEsol": 2.32, "HSE06": 2.3, "DD-PBE0": 2.28}, "r²SCAN": {"lowest_site": {"film's_bonds_changed": {"broken": {"Ta–O": 6}, "made": {"Ta–O": 8}}, "neighbours_Å": "O 1.98, O 2.04, O 2.06, O 2.10, Ta 2.47, Ta 2.53, O 2.57", "guest's_Bader_charge_e": 0.7, "cell's_moment_μB": 0, "highest_filled_level": {"over_the_film's_valence_edge_eV": 2.52, "share_on_the_guest": 0.65}, "film's_strain_energy_eV": 2.93, "atoms_within_3.6_Å_of_the_guest_xyz": "O 1.14 -1.60 -0.22; O 1.67 1.11 0.35; O -1.39 -1.31 -0.77; O -1.31 1.47 0.74; Ta -2.44 0.25 -0.28; Ta 1.12 1.77 -1.43; O -0.01 -0.02 2.57; O -0.19 3.02 -0.88; O -1.09 -2.37 1.81; O 1.73 0.64 -2.98"}, "highest_top": {"distance_from_the_lowest_site_Å": 1.5, "film's_bonds_changed_since_then": "none", "neighbours_Å": "O 1.96, O 2.00, O 2.37, O 2.49, Ta 2.75", "guest's_Bader_charge_e": 0.52, "cell's_moment_μB": 0.0, "guest's_Hirshfeld_moment_μB": 0.07, "highest_filled_level": {"over_the_film's_valence_edge_eV": 2.47, "share_on_the_guest": 0.65}, "film's_strain_energy_eV": 3.9, "atoms_within_3.6_Å_of_the_guest_xyz": "O -1.69 -0.94 0.37; O 0.79 -1.09 1.48; O -0.97 -0.27 -2.14; O 1.65 1.48 1.12; Ta -2.37 0.79 1.04; Ta 0.97 2.56 -0.32; O 1.88 1.53 -1.84; O 3.07 -0.30 -0.47; Ta 0.27 0.99 -3.01; Ta 1.32 -2.75 1.06; O -0.45 2.57 -2.01; O -1.51 2.00 2.20; O 1.52 -2.84 -0.90; O -0.70 -3.30 0.80; O -3.06 1.82 -0.39; O -0.34 3.52 0.60"}, "hops": [{"top_eV": 2.22, "neighbours_at_the_top_Å": "O 1.96, O 2.00, O 2.37, O 2.49, Ta 2.75", "next_site_eV": 0.52, "neighbours_there_Å": "O 2.02, O 2.09, O 2.09, O 2.16", "guest_moves_Å": 2.2, "film's_largest_move_Å": 2.4, "lesser_sites_passed": 3}, {"top_eV": 1.9, "neighbours_at_the_top_Å": "O 2.11, O 2.13, O 2.17, O 2.31, Ta 2.50, O 2.54, Ta 2.54", "next_site_eV": 0.54, "neighbours_there_Å": "O 2.07, O 2.10, O 2.12, O 2.15, Ta 2.50, Ta 2.63", "guest_moves_Å": 2.6, "film's_largest_move_Å": 1.1, "lesser_sites_passed": 2}, {"top_eV": 2.18, "neighbours_at_the_top_Å": "O 2.14, O 2.14, O 2.15, O 2.18, O 2.49, Ta 2.59", "next_site_eV": 1.31, "neighbours_there_Å": "O 2.04, O 2.07, O 2.10, O 2.18, Ta 2.52, O 2.69", "guest_moves_Å": 5.5, "film's_largest_move_Å": 0.6, "lesser_sites_passed": 9}, {"top_eV": 1.82, "neighbours_at_the_top_Å": "O 1.95, O 1.97, O 2.18, Ta 2.53", "next_site_eV": 0.77, "neighbours_there_Å": "O 2.04, O 2.05, O 2.11, O 2.27, Ta 2.44", "guest_moves_Å": 2.5, "film's_largest_move_Å": 0.7, "lesser_sites_passed": 1}, {"top_eV": 1.64, "neighbours_at_the_top_Å": "O 1.99, O 2.15, O 2.27, Ta 2.30, O 2.48, O 2.60", "next_site_eV": 1.13, "neighbours_there_Å": "O 2.03, O 2.13, O 2.15, O 2.30, Ta 2.32, O 2.45", "guest_moves_Å": 1.2, "film's_largest_move_Å": 0.6, "lesser_sites_passed": 1}, {"top_eV": 2.09, "neighbours_at_the_top_Å": "O 2.03, O 2.07, O 2.08, Ta 2.32", "next_site_eV": 1.97, "neighbours_there_Å": "O 2.03, O 2.09, O 2.12, Ta 2.59, O 2.62", "guest_moves_Å": 1.8, "film's_largest_move_Å": 1.3}], "film's_bonds_changed_at_the_end": {"broken": {"Ta–O": 9}, "made": {"Ta–O": 7}}, "lasting_change_in_the_film_eV": -1.42}}, "cell 2": {"search": "433 pulls and 17 bands met 178 sites and 54 converged saddles, in 14,444 force calls, of which the last 3,843 gained little or nothing.", "barrier_eV": {"r²SCAN": 2.11, "r²SCAN+rVV10": 2.11, "PBEsol": 2.11, "HSE06": 2.15, "DD-PBE0": 2.14}, "r²SCAN": {"lowest_site": {"film's_bonds_changed": {"made": {"Ta–O": 3}}, "neighbours_Å": "O 2.05, O 2.07, O 2.09, O 2.12, Ta 2.41, O 2.47, Ta 2.55", "guest's_Bader_charge_e": 0.67, "cell's_moment_μB": 0, "highest_filled_level": {"over_the_film's_valence_edge_eV": 1.9, "share_on_the_guest": 0.61}, "film's_strain_energy_eV": 2.57, "atoms_within_3.6_Å_of_the_guest_xyz": "O 2.00 0.32 -0.31; O -0.11 -0.51 -2.00; O 0.22 0.79 1.92; O -2.07 0.45 0.21; Ta 0.78 2.25 0.38; O -0.29 -2.28 0.90; Ta -1.39 0.96 -1.92; O -0.87 2.64 -1.01; O 2.02 -2.01 -1.53; Ta 1.27 -3.00 -0.07"}, "highest_top": {"distance_from_the_lowest_site_Å": 4.2, "film's_bonds_changed_since_then": {"broken": {"Ta–O": 2}}, "neighbours_Å": "O 2.01, O 2.09, O 2.17, O 2.20, Ta 2.47", "guest's_Bader_charge_e": 0.63, "cell's_moment_μB": 0.0, "guest's_Hirshfeld_moment_μB": 0.03, "highest_filled_level": {"over_the_film's_valence_edge_eV": 2.8, "share_on_the_guest": 0.74}, "film's_strain_energy_eV": 1.85, "atoms_within_3.6_Å_of_the_guest_xyz": "O 1.27 -0.39 -1.51; O 0.83 -1.09 1.58; O -0.48 1.68 1.30; O -1.06 1.14 -1.55; Ta 1.82 -1.67 -0.09; Ta -0.34 -0.38 -2.61; O 1.42 2.33 -0.54; O -2.12 -0.83 1.69; O -2.28 -0.95 -1.82; O -2.77 1.55 0.40; Ta -2.10 1.00 2.24; Ta 0.44 3.21 0.70; O 0.81 -3.11 -0.96; O -0.46 0.29 3.33; O 0.79 1.52 -3.14; O 3.48 -0.71 0.49"}, "hops": [{"top_eV": 1.79, "neighbours_at_the_top_Å": "O 1.96, O 2.01, O 2.34, O 2.44, Ta 2.53, O 2.67", "next_site_eV": 0.88, "neighbours_there_Å": "O 2.00, O 2.07, O 2.18, O 2.32, Ta 2.58", "guest_moves_Å": 1.7, "film's_largest_move_Å": 1.0, "lesser_sites_passed": 2}, {"top_eV": 1.07, "neighbours_at_the_top_Å": "O 1.93, O 2.04, O 2.31", "next_site_eV": 0.77, "neighbours_there_Å": "O 2.08, O 2.12, O 2.17, O 2.29, Ta 2.37, O 2.68", "guest_moves_Å": 1.4, "film's_largest_move_Å": 0.3, "lesser_sites_passed": 1}, {"top_eV": 2.11, "neighbours_at_the_top_Å": "O 2.01, O 2.09, O 2.17, O 2.20, Ta 2.47", "next_site_eV": 0.96, "neighbours_there_Å": "O 2.07, O 2.12, O 2.13, O 2.13", "guest_moves_Å": 3.7, "film's_largest_move_Å": 0.4, "lesser_sites_passed": 3}, {"top_eV": 1.86, "top_is": "the highest point of a pull or a band, as no saddle converged", "neighbours_at_the_top_Å": "O 2.09, O 2.10, O 2.10, O 2.25, O 2.69", "next_site_eV": 1.12, "neighbours_there_Å": "O 2.02, O 2.06, O 2.08, O 2.33, Ta 2.54", "guest_moves_Å": 2.5, "film's_largest_move_Å": 1.5}, {"top_eV": 1.12, "neighbours_at_the_top_Å": "O 2.00, O 2.10, O 2.33, O 2.54", "next_site_eV": 1.01, "neighbours_there_Å": "O 2.04, O 2.14, O 2.15, O 2.26", "guest_moves_Å": 2.1, "film's_largest_move_Å": 1.6, "lesser_sites_passed": 2}, {"top_eV": 1.74, "neighbours_at_the_top_Å": "O 2.03, O 2.11, O 2.13", "next_site_eV": 0.93, "neighbours_there_Å": "O 2.00, O 2.10, O 2.12, Ta 2.36, O 2.44", "guest_moves_Å": 2.4, "film's_largest_move_Å": 1.2, "lesser_sites_passed": 4}], "film's_bonds_changed_at_the_end": {"broken": {"Ta–O": 4}, "made": {"Ta–O": 1}}, "lasting_change_in_the_film_eV": -0.21}}, "cell 3": {"search": "14 paths that a learned potential proposed, 308 pulls and 22 bands met 185 sites and 63 converged saddles, in 15,806 force calls, of which the last 3,910 gained little or nothing.", "barrier_eV": {"r²SCAN": 2.14, "r²SCAN+rVV10": 2.15, "PBEsol": 2.19, "HSE06": 2.25, "DD-PBE0": 2.22}, "r²SCAN": {"lowest_site": {"film's_bonds_changed": "none", "neighbours_Å": "O 2.06, O 2.14, O 2.19, O 2.19, Ta 2.53", "guest's_Bader_charge_e": 0.46, "cell's_moment_μB": 0, "highest_filled_level": {"over_the_film's_valence_edge_eV": 2.16, "share_on_the_guest": 0.7}, "film's_strain_energy_eV": 1.97, "atoms_within_3.6_Å_of_the_guest_xyz": "O 0.85 -1.43 1.22; O -1.06 0.13 1.85; O 1.45 0.08 -1.64; O -1.00 1.35 -1.41; Ta -0.09 -2.52 -0.18; Ta 0.76 -0.08 2.66; O 0.14 -1.92 -2.14; O 1.15 2.68 -0.78; Ta 0.77 1.74 -2.36; Ta -2.68 -0.77 1.21; O -3.10 0.51 -0.03; O -1.69 -2.50 1.08; O 2.53 0.54 2.35; Ta -2.56 2.37 -0.72"}, "highest_top": {"distance_from_the_lowest_site_Å": 3.8, "film's_bonds_changed_since_then": {"broken": {"Ta–O": 3}, "made": {"Ta–O": 3}}, "neighbours_Å": "O 2.04, O 2.06, O 2.12, O 2.16, Ta 2.51, Ta 2.61", "guest's_Bader_charge_e": 0.54, "cell's_moment_μB": 0.0, "guest's_Hirshfeld_moment_μB": 0.13, "highest_filled_level": {"over_the_film's_valence_edge_eV": 2.18, "share_on_the_guest": 0.54}, "lowest_empty_level": {"over_the_film's_valence_edge_eV": 3.22, "share_on_the_guest": 0.37}, "film's_strain_energy_eV": 1.97, "atoms_within_3.6_Å_of_the_guest_xyz": "O 1.61 -0.32 -1.21; O -1.60 0.75 1.06; O -1.31 0.48 -1.59; O -0.24 -1.91 0.99; Ta 1.41 -2.07 -0.16; Ta -1.44 2.12 -0.53; Ta -0.31 1.17 2.55; O 1.62 0.93 2.24; O -0.28 2.82 1.04; O -0.21 3.06 -1.48; O 2.71 -1.91 1.09; Ta 1.27 3.30 -0.05"}, "hops": [{"top_eV": 1.85, "neighbours_at_the_top_Å": "O 2.04, O 2.17, O 2.30, Ta 2.46, O 2.50, O 2.52", "next_site_eV": 0.77, "neighbours_there_Å": "O 2.01, O 2.10, O 2.13, O 2.13, Ta 2.43", "guest_moves_Å": 1.6, "film's_largest_move_Å": 0.6, "lesser_sites_passed": 1}, {"top_eV": 1.57, "top_is": "the highest point of a pull or a band, as no saddle converged", "neighbours_at_the_top_Å": "O 2.10, O 2.10, O 2.16, O 2.24, Ta 2.53, Ta 2.55", "next_site_eV": 0.57, "neighbours_there_Å": "O 2.06, O 2.09, O 2.12, O 2.14, Ta 2.53, Ta 2.58", "guest_moves_Å": 1.1, "film's_largest_move_Å": 1.2}, {"top_eV": 2.14, "neighbours_at_the_top_Å": "O 2.04, O 2.06, O 2.12, O 2.16, Ta 2.51, Ta 2.61", "next_site_eV": 0.46, "neighbours_there_Å": "O 2.06, O 2.06, O 2.12, O 2.22, Ta 2.45, Ta 2.52", "guest_moves_Å": 4.0, "film's_largest_move_Å": 1.4, "lesser_sites_passed": 4}, {"top_eV": 1.46, "neighbours_at_the_top_Å": "O 2.06, O 2.17, O 2.21, Ta 2.29, O 2.41", "next_site_eV": 0.26, "neighbours_there_Å": "O 2.05, O 2.06, O 2.15, O 2.20, Ta 2.75", "guest_moves_Å": 3.0, "film's_largest_move_Å": 0.9, "lesser_sites_passed": 2}, {"top_eV": 2.0, "neighbours_at_the_top_Å": "O 1.95, O 2.10, O 2.10, Ta 2.42", "next_site_eV": 0.51, "neighbours_there_Å": "O 1.96, O 2.05, O 2.06, O 2.17, Ta 2.56", "guest_moves_Å": 1.8, "film's_largest_move_Å": 0.5}, {"top_eV": 1.73, "top_is": "the highest point of a pull or a band, as no saddle converged", "neighbours_at_the_top_Å": "O 1.98, O 2.17, O 2.30, O 2.32, Ta 2.53, O 2.64, Ta 2.65", "next_site_eV": 1.56, "neighbours_there_Å": "O 2.02, O 2.04, O 2.27, O 2.32, Ta 2.53, Ta 2.63", "guest_moves_Å": 2.1, "film's_largest_move_Å": 0.6, "lesser_sites_passed": 1}], "film's_bonds_changed_at_the_end": {"broken": {"Ta–O": 1}}, "lasting_change_in_the_film_eV": 0.0}}}, "run_times": ["further relaxations at one charge, in r²SCAN at the searches' cutoff, in our DFT code, 3 runs (106 atoms): 104 to 123 s each on one H200.", "a stretch of the search for hops, in r²SCAN at the searches' cutoff, in our DFT code, 5 runs (106 atoms): 506 to 1,160 s each on one H200.", "searches for saddles and their ends with a learned potential, and not DFT, 4 runs (106 atoms): 629 to 734 s each on one shared H100.", "saddles from proposed paths, in r²SCAN at the searches' cutoff, in our DFT code, 2 runs (106 atoms): 220 to 321 s each on one H200.", "single points in r²SCAN, with the search for lower states, in our DFT code, 12 runs (105 to 106 atoms): 112 to 4,014 s each on 8 vCPUs (AMD EPYC, AMD EPYC 9755, Intel Xeon 6975P-C, Intel Xeon Platinum 8488C).", "single points in r²SCAN, then r²SCAN+rVV10, then PBEsol, with the search for lower states, in our DFT code, 8 runs (106 atoms): 518 to 1,554 s each on 8 vCPUs (AMD EPYC, Intel Xeon, Intel Xeon 6975P-C).", "single points in HSE06, then DD-PBE0, with the search for lower states, in our DFT code, 7 runs (106 atoms): 39 to 118 s each on one H200.", "relaxations of the film with the guest taken out, in r²SCAN at the searches' cutoff, in our DFT code, 3 runs (105 atoms): 258 to 346 s each on 4 vCPUs (AMD EPYC 9755, Intel Xeon).", "bands that could complete a lower chain, in r²SCAN at the searches' cutoff, in our DFT code, 2 runs (106 atoms): 77 to 86 s each on one H100.", "a stretch of the search for hops, in r²SCAN at the searches' cutoff, in our DFT code, 2 runs (106 atoms): 457 to 503 s each on one H100.", "single points in HSE06, then DD-PBE0, with the search for lower states, in our DFT code (106 atoms): 61 s on one H100."]}